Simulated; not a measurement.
{"formula": "Mg2IBr3", "space_group": "P-3m1", "property": "Bader charges", "method": {"name": "r²SCAN+rVV10, with Bader's analysis of the density", "program": "our DFT code", "known_error": "In our tests on over 100 crystals, our DFT code's and VASP's mean charges of an element differed by 0.01 e in the median, and by about 0.3 e at most, in perchlorates, where our DFT code's match a calculation with all the electrons."}, "notes": ["A Bader charge is not an oxidation state: in a salt it's usually smaller, and in an alloy it also counts how the atoms share the space.", "Our own script averages the atoms' charges, and gives any maximum of the density on a bond between two like atoms of a non-metal or metalloid to those atoms.", "The values leave out spin–orbit coupling.", "The remaining notes are on the crystal's structure and ground state.", "The gap of a halide in r²SCAN+rVV10 is typically 25 to 35% too narrow, by our tests.", "With spin–orbit coupling a gap in r²SCAN+rVV10 is usually too narrow, so it needn't be nearer the real one than the gap without."], "values": {"mean_charges_e": {"Mg": 1.7, "I": -0.81, "Br": -0.87}, "mean_basin_volumes_Å3": {"Mg": 6.0, "I": 46.5, "Br": 37.8}}, "structure": {"cell": {"a": 7.815, "c": 6.526}, "sites": [["Mg", "1a", 0, 0, 0], ["Mg", "3e", 0.5, 0, 0], ["I", "2d", "1/3", "2/3", 0.2723], ["Br", "6i", 0.1668, 0.8332, 0.7756]], "relaxed_in": "r²SCAN+rVV10", "starting_structure": "a calculated one from the Alexandria database"}, "ground_state": {"method": "r²SCAN+rVV10", "program": "our DFT code", "energy_above_hull_meV_per_atom": 10, "magnetic_order": "none"}, "run_times": {"this_property": ["Our DFT code, r²SCAN+rVV10 single point with Bader charges (12 atoms, 150 k-points): 34 s on 4 vCPUs (Intel Xeon)."]}}